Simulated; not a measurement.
{"material": "amorphous Ge₄₆Te₂₈Se₂₆", "family": "selector and phase-change alloys", "design": {"base": "Ge", "second": "Se", "second_percent": 26, "third": "Te", "third_percent": 28, "fourth": null, "fourth_percent": 0}, "nominal_atomic_percent": {"Ge": 46.0, "Se": 26.0, "Te": 28.0}, "method": "One cell of this glass, which learned potentials quenched from the melt and DFT then relaxed. One cell's values scatter about the glass's. The melts were cooled under a load, which was chosen to bring six trial glasses near their measured densities. So fast a quench leaves more disorder than a real glass has, and the composition may really crystallise or unmix. VASP then calculated the cells in r²SCAN+rVV10 at one k-point, without spin. A cell counts as relaxed if no force is over 0.15 eV/Å. A learned potential proposes how the ions follow a strain or a field, and directions in which it slides are pinned. That can leave one cell's modulus a fifth too high. The moduli are Voigt's averages, an upper bound. Neighbours are counted within 0.4 Å of the sum of their covalent radii but not across four-membered rings, and their means are over the atoms. The mean bond length averages each kind of bond's median. The formation energy is from the elements' crystals and molecules, whose runs had their own cutoff and k-meshes, with no correction. The electrons' responses are plain r²SCAN's. The spectrum is of independent electrons on a finer mesh, with the empty bands raised by HSE06's shift. Tauc's line is fitted where α is 100,000 to 400,000 per cm. The index is at 1550 nm, from that spectrum alone. The index leaves out the defects' absorption, below the Tauc gap or under 0.25 eV in r²SCAN. A nearly gapless cell's index can be a fifth from the others'.", "check_against_measurements": {"summary": "Against measurements on chalcogenide films and glasses, this method's mean error, and its root-mean-square error in a change, were: density 3% low and 4% (32 cases, and 1 with no value); Young's modulus 14% low and 20% (32 cases); index 7% high and 11% (18 cases); dielectric constant κ 4% high and 24% (8 cases, and 2 with no value); Tauc gap 22% low and 29% (27 cases). Over amorphous materials of all sorts, they were 1% high and 2% for 50 bond lengths, and 1% high and 13% for 53 coordination numbers. Between like materials the Tauc gap did no better than predicting no change. There were too few cases to judge dielectric constant κ. No formation energy or thermal conductivity was compared.", "properties": {"density": {"bar": "met", "least_change_taken_as_resolved": "10%"}, "Young's modulus": {"bar": "missed, with an error in a change of 20%, against a bar of 13% and 44% for predicting no change", "least_change_taken_as_resolved": "22%"}, "refractive index": {"bar": "missed, with an error in a change of 11%, against a bar of 3.5% and 22% for predicting no change", "least_change_taken_as_resolved": "13%"}, "mean bond length": {"bar": "missed, with an error in a change of 2.7% among films, against a bar of 2% and 22% for predicting no change", "least_change_taken_as_resolved": "4%"}, "mean coordination number": {"bar": "missed, with an error in a change of 13% (15% among films), against a bar of 10% and 69% for predicting no change", "least_change_taken_as_resolved": "17%"}}, "failed": {"Tauc gap, between like materials": "an error in a change of 29%, against a bar of 9% and 24% for predicting no change"}}, "atoms_in_the_cell": {"Ge": 46, "Se": 26, "Te": 28}, "density_g_per_cm3": 5.075, "youngs_modulus_gpa": 28.023, "mean_coordination": 2.86, "mean_bond_length_angstrom": 2.569, "formation_energy_ev_per_atom": -0.044, "bulk_modulus_gpa": 20.602, "shear_modulus_gpa": 11.004, "failures": [], "structure_from_the_learned_potential": {"cubic_cell_side_angstrom": 14.269, "positions_angstrom": {"Ge": [[0.507, 1.007, 1.161], [8.969, 1.167, 9.066], [4.934, 7.432, 4.129], [7.492, 12.402, 3.644], [11.654, 4.745, 10.637], [5.31, 9.568, 7.497], [1.962, 12.398, 11.864], [11.376, 8.847, 6.768], [2.815, 5.894, 1.606], [6.267, 13.354, 7.254], [3.011, 1.331, 1.254], [3.424, 5.868, 12.143], [3.814, 6.188, 8.009], [5.873, 8.432, 0.108], [11.419, 0.888, 12.587], [12.45, 8.041, 2.978], [9.131, 6.21, 5.024], [11.259, 5.219, 8.085], [6.328, 6.708, 10.949], [0.612, 3.895, 3.382], [13.625, 14.24, 13.494], [8.813, 7.463, 10.905], [5.932, 10.556, 4.188], [8.001, 3.886, 2.269], [8.987, 8.391, 1.704], [5.979, 0.072, 3.648], [13.838, 2.126, 5.169], [8.149, 0.345, 0.379], [2.27, 5.87, 9.973], [12.885, 12.154, 6.239], [12.14, 8.256, 13.357], [9.279, 10.371, 12.673], [13.525, 6.244, 7.714], [11.567, 13.744, 2.344], [8.443, 2.746, 6.014], [0.146, 10.746, 0.468], [9.885, 0.612, 5.943], [1.271, 9.914, 8.458], [4.065, 12.189, 10.581], [6.34, 3.161, 13.245], [6.245, 11.797, 11.868], [12.085, 11.693, 3.91], [1.045, 13.783, 8.432], [2.034, 3.395, 7.505], [7.615, 13.855, 12.265], [9.198, 5.348, 13.788]], "Se": [[0.2, 8.649, 13.619], [4.571, 8.035, 12.184], [6.022, 1.115, 5.787], [10.016, 7.331, 8.019], [1.059, 0.372, 11.884], [4.278, 4.044, 7.136], [0.876, 5.132, 6.368], [4.747, 11.765, 5.935], [7.971, 3.273, 8.263], [1.763, 1.438, 6.251], [10.359, 1.136, 3.666], [6.607, 1.541, 1.847], [4.269, 9.543, 2.865], [7.756, 10.448, 10.617], [5.232, 4.469, 11.279], [11.199, 9.265, 11.432], [11.208, 9.383, 1.024], [6.952, 8.612, 5.103], [13.478, 8.028, 6.082], [8.33, 7.851, 13.486], [5.933, 10.943, 14.036], [7.119, 1.29, 10.75], [12.686, 12.073, 13.804], [6.006, 6.941, 8.565], [0.796, 6.269, 3.038], [3.612, 10.081, 9.467]], "Te": [[0.001, 10.344, 3.098], [3.801, 14.143, 8.931], [10.12, 2.121, 0.234], [13.636, 3.297, 1.101], [11.583, 2.056, 10.245], [3.596, 13.662, 2.972], [10.951, 4.21, 5.65], [11.615, 10.956, 8.192], [6.098, 5.134, 0.816], [0.177, 7.375, 9.958], [4.181, 1.466, 13.216], [10.053, 13.074, 11.646], [1.233, 11.98, 6.387], [3.268, 3.449, 2.844], [2.484, 11.676, 0.032], [9.008, 4.737, 11.102], [1.413, 3.417, 10.001], [12.34, 0.268, 7.112], [10.464, 9.553, 4.353], [14.24, 14.246, 3.489], [6.908, 4.606, 4.649], [9.004, 12.348, 1.539], [10.093, 6.061, 2.471], [1.602, 4.863, 13.675], [0.081, 11.525, 10.298], [8.806, 12.403, 5.889], [3.236, 8.115, 6.297], [11.974, 5.731, 13.574]]}}, "structure_relaxed_by_dft": {"cubic_cell_side_angstrom": 14.316, "positions_angstrom": {"Ge": [[0.554, 1.074, 1.136], [8.871, 1.19, 9.046], [4.872, 7.541, 4.047], [7.559, 12.474, 3.691], [11.81, 4.764, 10.646], [5.345, 9.617, 7.57], [2.002, 12.332, 11.888], [11.471, 8.831, 6.756], [2.717, 5.893, 1.723], [6.419, 13.439, 7.321], [3.075, 1.452, 1.283], [3.412, 5.881, 12.209], [3.853, 6.178, 8.06], [5.857, 8.383, 0.105], [11.521, 0.796, 12.524], [12.442, 8.004, 2.906], [9.095, 6.3, 5.102], [11.443, 5.157, 8.036], [6.338, 6.706, 11.045], [0.326, 4.028, 3.615], [13.76, 14.294, 13.499], [8.823, 7.619, 10.907], [5.984, 10.642, 4.225], [7.693, 4.384, 2.315], [8.87, 8.5, 1.689], [6.055, 0.099, 3.607], [12.993, 1.817, 4.901], [8.203, 0.275, 0.367], [2.277, 5.896, 10.006], [13.055, 12.158, 6.235], [12.097, 8.217, 13.452], [9.247, 10.448, 12.759], [13.667, 6.247, 7.657], [11.735, 13.678, 2.309], [8.279, 2.696, 5.814], [0.192, 10.706, 0.46], [9.896, 0.593, 6.152], [1.192, 10.064, 8.481], [4.088, 12.215, 10.565], [6.446, 3.434, 13.385], [6.242, 11.883, 11.88], [12.189, 11.661, 3.915], [1.291, 14.154, 8.261], [2.026, 3.352, 7.524], [7.642, 13.916, 12.28], [9.16, 5.227, 13.724]], "Se": [[0.115, 8.576, 13.707], [4.547, 8.086, 12.242], [5.965, 1.111, 5.778], [10.246, 7.298, 8.112], [1.333, 0.314, 12.059], [4.303, 3.998, 7.24], [1.076, 5.216, 6.372], [4.862, 11.847, 6.039], [7.949, 3.246, 8.152], [1.691, 1.412, 6.292], [10.702, 1.071, 3.837], [7.091, 1.619, 2.069], [4.194, 9.797, 2.967], [7.811, 10.526, 10.649], [5.25, 4.46, 11.34], [11.091, 9.168, 11.503], [11.162, 9.413, 1.002], [6.937, 8.626, 5.049], [13.527, 7.99, 5.985], [8.277, 7.776, 13.533], [5.965, 11.007, 14.037], [7.161, 1.413, 10.89], [12.795, 12.116, 13.918], [6.029, 6.975, 8.649], [0.623, 6.376, 3.027], [3.552, 10.128, 9.436]], "Te": [[14.299, 10.211, 3.081], [4.009, 14.248, 8.974], [10.277, 1.908, 0.234], [13.636, 3.32, 1.137], [11.571, 2.061, 10.232], [3.73, 13.687, 2.778], [11.009, 4.255, 5.593], [11.803, 10.934, 8.201], [5.684, 5.376, 0.812], [0.186, 7.412, 9.91], [4.469, 1.525, 13.393], [10.082, 13.063, 11.581], [1.359, 12.093, 6.411], [3.111, 3.448, 3.037], [2.627, 11.361, 14.261], [9.113, 4.894, 11.003], [1.351, 3.425, 10.006], [12.421, 0.192, 7.186], [10.521, 9.562, 4.356], [0.101, 14.156, 3.4], [6.75, 4.901, 4.801], [9.056, 12.371, 1.574], [9.919, 6.143, 2.47], [1.63, 4.778, 13.78], [0.028, 11.417, 10.511], [8.903, 12.368, 5.934], [3.296, 8.158, 6.355], [11.94, 5.68, 13.666]]}}, "run_times": ["melt and quench on a learned NEP in LAMMPS, and an anneal on PET-MAD-S 1.6, 6 runs (100 atoms): 1,208 to 1,600 s each on 4 vCPUs (AMD EPYC).", "r²SCAN+rVV10 relaxation in VASP, 6 runs (100 atoms): 541 to 1,213 s each on 16 vCPUs (AMD EPYC, Intel Xeon).", "r²SCAN response to a field in VASP, 4 runs (100 atoms): 2,054 to 5,029 s each on 16 vCPUs (AMD EPYC).", "r²SCAN+rVV10 force constants in VASP, 3 runs (100 atoms): 415 to 838 s each on 16 vCPUs (AMD EPYC, Intel Xeon).", "r²SCAN+rVV10 elastic constants in VASP, 6 runs (100 atoms): 673 to 1,305 s each on 16 vCPUs (AMD EPYC).", "HSE06 levels in VASP, 4 runs (100 atoms): 154 to 207 s each on 16 vCPUs (AMD EPYC).", "r²SCAN optical spectrum in VASP, 4 runs (100 atoms): 605 to 779 s each on 16 vCPUs (AMD EPYC)."]}